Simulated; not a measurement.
{"formula": "Zr2NiIr3Si4", "space_group": "P-4m2", "property": "optical response and colour of a metal", "method": {"name": "r²SCAN", "program": "dft", "known_error": "In our tests on 21 metals, its reflectance near 633 nm missed the measured one by 4 percentage points in the median, but by 19 to 28 in copper, TiN and AuAl₂, and in an earlier test by 38 in VN."}, "notes": ["The spectrum is that of independent particles, without local fields or spin–orbit coupling. The free electrons' damping isn't calculated, but taken as 0.1 eV. The transitions between bands are smeared by 0.1 eV, and their lifetimes, which would smooth peaks and dips, are left out.", "A reflectance is a flat surface's at normal incidence, and the colour is that of its mirror reflection in daylight. They and ε are means over polarisations. The film is free-standing and has that mean ε, and the sunlight is AM1.5G. The sphere is far smaller than the wavelength, and a value for a range is a mean over photon energy.", "The lowest plasmon is taken as the first energy at which ε₁ rises through zero with an ε₂ under 2, or under 5 if that zero is sharp. The strongest peak of energy loss can lie far higher. Over 8 eV ε₁ often grazes zero, so the plasmon can be many eV wide, and another zero could have counted. Its energy hasn't been tested against measurement."], "values": {"unscreened_plasma_energy_of_free_electrons_eV": 3.84, "least_unscreened_plasma_energy_over_polarisations_eV": 3.28, "polarisation_of_plasmon_and_onset": "across c", "lowest_plasmon_eV": 21.03, "interband_onset_eV": null, "reflectance_percent": {"450 nm": 50, "550 nm": 46, "633 nm": 52, "650 nm": 54}, "permittivity_at_633_nm": {"ε1": 0.82, "ε2": 17}, "interband_ε2": {"0.5 eV": 59, "0.75 eV": 38, "1 eV": 27, "1.25 eV": 26, "1.5 eV": 24, "2 eV": 17, "3 eV": 13, "5 eV": 9.2}, "colour_CIELAB": {"L*": 75, "a*": 4, "b*": -1, "C*": 4}, "sunlight_absorbed_by_an_opaque_piece_percent": 45, "daylight_through_a_10_nm_film_percent": 27, "width_of_hyperbolic_range_eV": 0.0, "absorption_of_a_small_sphere_in_water_um2_per_um3": {"400 to 700 nm": 15, "700 to 1350 nm": 5.5}, "mean_interband_ε2_from_800_to_2500_nm": 33}, "structure": {"cell": {"a": 3.833, "c": 10.382}, "sites": [["Zr", "2g", 0, 0.5, 0.2283], ["Ni", "1a", 0, 0, 0], ["Ir", "1b", 0.5, 0.5, 0], ["Ir", "2g", 0, 0.5, 0.6384], ["Si", "1c", 0.5, 0.5, 0.5], ["Si", "1d", 0, 0, 0.5], ["Si", "2g", 0, 0.5, 0.8643]], "relaxed_in": "r²SCAN", "starting_structure": "a calculated one from the Alexandria database"}, "ground_state": {"method": "r²SCAN", "program": "dft", "energy_above_hull_meV_per_atom": 48, "magnetic_order": "none"}, "notes_on_the_results": {"notes": ["The free electrons' plasma energy is 3.84 eV (4.1 across c and 3.3 along c). The plasmon is given for light polarised across c, where the crystal conducts best. That polarisation's ε₁ first rises through zero at 1.07 eV, but with an ε₂ of 17 that is too damped to count as a plasmon. The lowest zero that is sharp, or has little loss, is the plasmon at 21.03 eV.", "For light polarised across c, the ε₂ of the transitions between bands is already over 1 at 0.3 eV, the lowest energy that is looked at, so no onset is given. A clear window, in which it stays under 1 just above the plasmon, is looked for only where the plasmon lies under 5 eV.", "At 633 nm, by axis, ε is 4.0 + 19i across c and −5.6 + 13i along c. Depending on the polarisation, it reflects 50% across c and 57% along c, a contrast of 7 points.", "The absorption of a small sphere of it in water has no strong, clear peak between 0.5 and 5 eV, but rises to 45 μm² per μm³ by 5 eV. The sphere's plasmon needs ε₁ near −3.5 and a small ε₂.", "From 0.92 eV to 2.16 eV, ε₁ is negative for one polarisation and positive for another, and that is the widest of several such stretches. But to count as hyperbolic it has to be larger in size than ε₂ in both, and no such range is 0.05 eV wide. Within that stretch it comes nearest at 1.33 eV, where ε is 11 + 23i across c and −17 + 35i along c."]}, "run_times": {"this_property": ["r²SCAN single point with independent-particle optics (10 atoms, 384 k-points, 192-point k-mesh for the optics, 133 bands, k·p interpolation between the k-points): 77 s on 4 vCPUs (AMD EPYC)."]}}